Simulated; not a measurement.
{"formula": "TlSrNbS4", "space_group": "P2_1/m", "property": "effective masses", "method": {"name": "r²SCAN+rVV10 without spin–orbit coupling or phonons, as the bare bands' conductivity masses, averaged over each edge's carriers at 300 K", "program": "The DFT code and BoltzTraP2 26.3.1", "known_error": "In our tests against HSE06 with spin–orbit coupling, r²SCAN's mean masses were 8% off for the electrons of 12 semiconductors and 13% off for the holes of nine, which were mostly too light."}, "notes": ["A carrier's mass is the harmonic mean over directions.", "The distance to the next band is the least at one k-point, among the states within 0.1 eV of the edge.", "The remaining notes are on the crystal's structure and ground state.", "The gap in r²SCAN+rVV10 is typically 20 to 30% too narrow, by our tests."], "structure": {"cell": {"a": 7.018, "b": 6.798, "c": 8.608, "beta": 107.69}, "sites": [["Tl", "2e", 0.2279, 0.25, 0.4348], ["Sr", "2e", 0.2653, 0.25, 0.9425], ["Nb", "2e", 0.7138, 0.25, 0.8084], ["S", "2e", 0.9059, 0.25, 0.0735], ["S", "2e", 0.9083, 0.25, 0.6402], ["S", "4f", 0.4997, 0.01, 0.2365]], "relaxed_in": "r²SCAN+rVV10", "starting_structure": "a calculated one from the Alexandria database"}, "values": {"electron_mass_mₑ": 1.1, "electron_masses_by_direction_mₑ": {"along b": 0.66, "at 18° from [10−1]": 1.1, "at 6° from [101]": 4.1}, "electron_density_of_states_mass_mₑ": 1.4, "effective_density_of_conduction_states_at_300_K_per_cm3": 4.2e+19, "conduction_bottom_at": "Γ", "distance_to_the_next_conduction_band_eV": 0.22, "hole_mass_mₑ": 1.4, "hole_masses_by_direction_mₑ": {"along b": 0.57, "at 12° from [10−1]": 3.5, "at 20° from the normal to the bc plane": 7.9}, "hole_density_of_states_mass_mₑ": 3.4, "effective_density_of_valence_states_at_300_K_per_cm3": 1.6e+20, "valence_top_at": "Γ", "distance_to_the_next_valence_band_eV": 0.01}, "ground_state": {"method": "r²SCAN+rVV10", "program": "dft", "energy_above_hull_meV_per_atom": 27, "magnetic_order": "none"}, "run_times": {"this_property": ["r²SCAN+rVV10 single point with band energies, 5 runs (14 atoms, 24 k-points): from 13 s (bands at 42 k-points) to 31 s (bands at 320 k-points) on 16 vCPUs (Intel Xeon), summing to 1.8 min.", "r²SCAN+rVV10 single point with band energies (14 atoms, 24 k-points, bands at 1 k-point): 11 s on 4 vCPUs (Intel Xeon).", "BoltzTraP2, band interpolation and Boltzmann transport (14 atoms, 7 bands, 545 irreducible k-points): 3 s on 4 vCPUs (AMD EPYC).", "Together these used 30 vCPU-minutes."]}}